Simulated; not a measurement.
{"formula": "Bi3TaO7", "space_group": "P-1", "property": "point defect", "of": {"defect": "interstitial H"}, "method": {"name": "HSE06 supercell at one k-point, with the atoms held where r²SCAN left them after a search in PBEsol, and corrected for its size", "program": "VASP 6.6.1, with our DFT code for the band gap and the permittivities, and pydefect 0.10.1 for the correction", "known_error": "Hydrogen's levels were 0.09 eV from measured ones on average in eight semiconductors, though in wide gaps it came out deep where a shallow state is also seen."}, "notes": ["Charges from +1 to −3 were calculated, in a supercell of 66 atoms whose images lie 10.0 Å apart. There, at one mean-value k-point, away from Γ, VASP relaxed 17 defect structures with PBEsol, and then, with r²SCAN, the best at each charge that the defect held. A relaxation stops, often at its first step in the second functional, once it is predicted to gain under 4 meV more in the first or 8 meV in the second, and that gain is counted. One that runs out of steps may have up to 50 meV left. The size correction (after Kumagai and Oba) uses a static permittivity of 40 to 120 by axis.", "The study in r²SCAN has these doubts. A charge more negative than −1 would be unusual for this defect, and isn't counted. Its last electrons may be trapped on the host's atoms beside it. Whether a charge more negative than −1 is stable isn't known, since that turns on an energy that this method can't give. The hybrid ran only on its structures, so a level beside a charge of −3 isn't settled here either.", "Only its likeliest places were calculated, so a lower one may have been missed. Only the nearest neighbours are listed, so longer bonds may be left out.", "In such a compound of Bi and Ta, HSE06's gap may be too wide as well as too narrow, and the levels' depths err with it.", "The remaining notes are on the crystal's structure and ground state.", "With spin–orbit coupling a gap in r²SCAN is usually too narrow, so it needn't be nearer the real one than the gap without."], "caution": "Some of these results are doubtful; see the notes after them.", "values": {"host_band_gap_eV": 3.73, "stable_charges": [1, -1], "further_charges_may_be_stable": true, "transition_levels": [{"charges": "+1/-1", "above_valence_band_eV": 2.8, "below_conduction_band_eV": 0.93}]}, "structure": {"cell": {"a": 6.668, "b": 6.979, "c": 7.626, "alpha": 73.2, "beta": 88.99, "gamma": 75.71}, "sites": [["Bi", "2i", 0.2596, 0.4903, 0.3798], ["Bi", "2i", 0.267, 0.5361, 0.8718], ["Bi", "2i", 0.4866, 0.0135, 0.7562], ["Ta", "1a", 0, 0, 0], ["Ta", "1b", 0, 0, 0.5], ["O", "2i", 0.0894, 0.9333, 0.7672], ["O", "2i", 0.1055, 0.6987, 0.1249], ["O", "2i", 0.1008, 0.6979, 0.5294], ["O", "2i", 0.2748, 0.0418, 0.4347], ["O", "2i", 0.2743, 0.0522, 0.0319], ["O", "2i", 0.4734, 0.3346, 0.1298], ["O", "2i", 0.4743, 0.3807, 0.689]], "relaxed_in": "r²SCAN", "starting_structure": "a guess, made by putting other elements into another crystal's structure, and relaxing or resizing it with learned potentials"}, "ground_state": {"method": "r²SCAN", "program": "our DFT code", "energy_above_hull_meV_per_atom": 0, "magnetic_order": "none"}, "notes_on_the_results": {"notes": ["VASP then ran HSE06 on six of the defect's structures and on the perfect cell, with the atoms held. Those are the states that were stable in r²SCAN or might become so, and the hybrid hasn't tested any other charge. The valence-band top is the perfect cell's highest level, moved by r²SCAN's step from its k-point to the true top, and the gap of 3.7 eV is HSE06's by our DFT code. These values leave out spin–orbit coupling, which narrows the ground state's gap by 0.37 eV.", "As the Fermi level rises through the gap, the defect's charge seems to go from +1 to −1, then −3. (+1/−1) lies 2.80 eV above the valence-band top and 0.93 eV below the conduction-band bottom. It takes more than one electron at once (negative U), and there the charge 0 lies 0.62 eV higher. (−1/−3) isn't settled, and came out 3.11 eV above the valence-band top and 0.61 eV below the conduction-band bottom. It takes more than one electron at once (negative U), and there the charge −2 lies 0.27 eV higher.", "Counting from the valence-band top, the study from r²SCAN's energies, in the same gap, has (+1/−1) at 2.72 eV; (−1/−3) at 3.15 eV. Not all of that study's levels are settled.", "At a charge of +1, it has 1 O at 0.99 Å. At a charge of −1, it has 3 Bi at 2.15 to 2.43 Å and 2 O at 2.46 Å. At a charge of −3, it has 3 Bi at 1.98 to 2.42 Å, and one Bi atom has moved 0.8 Å off its site.", "The remaining notes are on the crystal's structure and ground state.", "Learned potentials relaxed some other structures of this formula and put them higher, and DFT didn't calculate them, so one may still be lower.", "Without spin–orbit coupling, a wide gap in r²SCAN of an oxide of Bi is typically within about 10% of the measured edge of absorption."]}, "run_times": {"this_property": ["Our DFT code, r²SCAN single point (22 atoms, 36 k-points): 19 s on 4 vCPUs (AMD EPYC).", "Our DFT code, HSE06 single point with band energies (22 atoms, 18 k-points, bands at 5 k-points): 1.8 min on 16 vCPUs (AMD EPYC).", "Our DFT code, r²SCAN single point with band energies (22 atoms, 75 k-points, bands at 4 k-points): 15 s on 16 vCPUs (Intel Xeon).", "Our DFT code, r²SCAN DFPT Γ-point phonons, permittivity and Born charges with their ground state (22 atoms, 36 k-points, further k-points of its own for the field's response): 92 s on 16 vCPUs (AMD EPYC).", "Our DFT code, r²SCAN DFPT Γ-point phonons with their ground state (22 atoms, 120 k-points): 3.4 min on 16 vCPUs (AMD EPYC).", "pydefect, finite-size charge corrections, 32 runs: 2 to 4 s each on 4 vCPUs, summing to 85 s.", "Its runs, timed or not, include those on the perfect crystal, and the semilocal search for the defect's structures."]}}